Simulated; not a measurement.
{"formula": "Ti2MnCo", "space_group": "P4/mmm", "property": "altermagnetism and spin splitting", "method": {"name": "r²SCAN", "program": "dft", "known_error": "Its classing of a given order agreed with a second analysis for all 137 antiferromagnets in our tests, so it is as sure as the calculated order and structure."}, "notes": ["The remaining notes are on the crystal's structure and ground state.", "r²SCAN can give a metal moments that are too large, or that the real one lacks, and can choose the wrong order."], "structure": {"cell": {"a": 2.972, "c": 5.895}, "sites": [["Ti", "2g", 0, 0, 0.2433], ["Mn", "1c", 0.5, 0.5, 0], ["Co", "1d", 0.5, 0.5, 0.5]], "relaxed_in": "r²SCAN", "starting_structure": "a calculated one from the Open Quantum Materials Database"}, "values": {"is_altermagnet": false, "largest_spin_moment_within_a_sphere_μB": 1.03}, "ground_state": {"method": "r²SCAN", "program": "dft", "energy_above_hull_meV_per_atom": 0, "magnetic_order": "antiferromagnetic"}, "notes_on_the_results": {"notes": ["In the calculated order, spins are parallel out to 4.20 Å, and opposed in all of the Co–Co pairs at 5.90 Å and in none at 5.94 Å. The real crystal's pattern can be another.", "It isn't an altermagnet, since a translation takes one spin's atoms to the other's, which makes the two spins' bands the same at every k-point. None of the orders that were searched is one."]}}